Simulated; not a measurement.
{"formula": "TlBS3", "space_group": "P2_1/c", "property": "spin–orbit splittings at the band edges", "method": {"name": "r²SCAN with spin–orbit coupling", "program": "dft", "known_error": "In our tests on 11 semiconductors with no atom heavier than tellurium, r²SCAN's split-off energies were typically 5% under the measured ones (in Carrier and Wei, arXiv:cond-mat/0403409), while its gaps are usually too narrow, and its spin splittings have had only one test against measurement (Sakano et al., arXiv:1205.3005)."}, "notes": ["The bands, and so the gap, were made self-consistent with spin–orbit coupling, with no atom moved.", "The crystal has an inversion, which with time reversal keeps every level twofold, so no band's spins are split.", "Coordinates of k are in the reciprocal axes of the conventional cell.", "The remaining notes are on the crystal's structure and ground state.", "The gap in r²SCAN is typically 20 to 30% too narrow, by our tests.", "With spin–orbit coupling a gap in r²SCAN is usually too narrow, so it needn't be nearer the real one than the gap without."], "values": {"r²SCAN_gap_without_the_coupling_eV": 1.95, "r²SCAN_gap_with_the_coupling_eV": 1.84, "valence_top_at": "Γ", "conduction_bottom_at": "near k = (0.15, 0, 0.29)", "valence_spin_splitting_meV": 0, "valence_spin_splitting_coefficient_α_eV_Å": 0, "conduction_spin_splitting_meV": 0, "conduction_spin_splitting_coefficient_α_eV_Å": 0}, "structure": {"cell": {"a": 6.954, "b": 11.937, "c": 5.796, "beta": 113.43}, "sites": [["Tl", "4e", 0.2485, 0.087, 0.2737], ["B", "4e", 0.1997, 0.7298, 0.1416], ["S", "4e", 0.0347, 0.6967, 0.7973], ["S", "4e", 0.31, 0.5962, 0.3299], ["S", "4e", 0.4441, 0.6816, 0.6694]], "relaxed_in": "r²SCAN", "starting_structure": "a measured one from the Crystallography Open Database"}, "ground_state": {"method": "r²SCAN", "program": "dft", "energy_above_hull_meV_per_atom": 8, "magnetic_order": "none"}, "notes_on_the_results": {"notes": ["Without the coupling, neither edge is a threefold level that lies clear of the other bands, so no split-off energy is given."]}, "run_times": {"this_property": ["r²SCAN+SOC single point with band energies (20 atoms, 24 k-points, with a search for the band edges over many further k-points): 20 s on 16 vCPUs (AMD EPYC)."]}}